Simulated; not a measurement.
{"formula": "Li2Pb2NpO6", "space_group": "P-3", "property": "effective masses", "method": {"name": "r²SCAN+rVV10 without spin–orbit coupling or phonons, as the bare bands' conductivity masses, averaged over each edge's carriers at 300 K", "program": "The DFT code and BoltzTraP2 26.3.1"}, "notes": ["A carrier's mass is the harmonic mean over directions.", "The distance to the next band is the least at one k-point, among the states within 0.1 eV of the edge.", "A density-of-states mass is that of one band with both spins which would hold as many carriers.", "The moments are held in their order, which a real crystal may have lost at 300 K. Another order, even of nearly the same energy, can halve or double a heavy mass.", "Values are capped at 50 mₑ. A heavier mass is only rough, and the interpolation's noise can make it far too light.", "In reality an actinide's 5f bands are much changed by spin–orbit coupling and by correlation, which are left out, so the figures for any edge that is made of them are only a rough guide.", "Coordinates of k are in the reciprocal axes of the conventional cell.", "The remaining notes are on the crystal's structure and ground state.", "A partly filled 5f shell has several states in r²SCAN, and a calculation can end in one that is up to 0.1 eV per atom above the lowest, with another gap and another ranking of the magnetic orders.", "The ground state's moments on neptunium are the spins alone, without the orbital moments that spin–orbit coupling brings. The real moments on neptunium, and their order, may be quite different, or they may vanish.", "r²SCAN puts the filled 5f levels of neptunium too high and the empty ones too low, so the real gap may be much wider than r²SCAN's, as it was by 1.5 to 2 eV in our tests of three dioxides.", "With spin–orbit coupling a gap in r²SCAN+rVV10 is usually too narrow, so it needn't be nearer the real one than the gap without.", "r²SCAN+rVV10 can choose the wrong magnetic order, or give one to a crystal that really has none."], "caution": "Some of these results are doubtful; see the notes after them.", "values": {"electron_mass_mₑ": 1.6, "electron_masses_by_direction_mₑ": {"in the ab plane": 2.5, "along c": 0.97}, "electron_density_of_states_mass_mₑ": 1.7, "effective_density_of_conduction_states_at_300_K_per_cm3": 5.4e+19, "conduction_bottom_at": "near k = (0.66, −0.33, 0.25)", "distance_to_the_next_conduction_band_of_its_spin_eV": 0.14, "distance_to_the_conduction_bottom_of_the_other_spin_eV": 0.17, "hole_mass_mₑ": "over 50", "hole_masses_by_direction_mₑ": {"in the ab plane": "over 50", "along c": "over 50"}, "hole_density_of_states_mass_mₑ": 31, "effective_density_of_valence_states_at_300_K_per_cm3": 4.4e+21, "valence_top_at": "Γ", "distance_to_the_next_valence_band_of_its_spin_eV": 0.42, "distance_to_the_valence_top_of_the_other_spin_eV": 0.36}, "structure": {"cell": {"a": 5.352, "c": 6.996}, "sites": [["Li", "2d", "1/3", "2/3", 0.0861], ["Pb", "2d", "1/3", "2/3", 0.6476], ["Np", "1a", 0, 0, 0], ["O", "6g", 0.012, 0.3259, 0.8353]], "relaxed_in": "r²SCAN+rVV10", "starting_structure": "a calculated one from the Alexandria database"}, "ground_state": {"method": "r²SCAN+rVV10", "program": "dft", "energy_above_hull_meV_per_atom": 63, "magnetic_order": "ferromagnetic", "kind_of_order_is_decided_in_this_method": false}, "notes_on_the_results": {"notes": ["The valence band comes within 0.02 eV of its top at a point near k = (0.66, −0.33, 0.25) too.", "Holes, whose edge lies at Γ: 1900 mₑ in the ab plane and 1800 along c, with a harmonic mean of 1800. Their band comes within 0.02 eV of that edge at a point near k = (0.66, −0.33, 0.25), where the gap counts as direct. Their density-of-states mass, that of one band with both spins which would hold as many carriers as all their valleys do, is 31.2 mₑ. At the edge's own wavevector, the next band of its spin lies 0.97 eV lower. Among the states within 0.1 eV of the edge, that vertical distance falls to about 0.42 eV. The other spin's edge lies about 0.36 eV lower.", "HSE06 puts the valence top at A, so the holes' masses may differ from these.", "The remaining notes are on the crystal's structure and ground state.", "The magnetic order is undecided, since the lowest states are too close to rank with confidence.", "The gap depends on the order: in r²SCAN+rVV10 and on the same k-points, another state, with opposed spins and no net moment, has a gap that is 0.06 eV wider."], "on_the_method": {"known_error": "We have no test on magnets or on bands as narrow as its holes', whose masses depend strongly on the functional, and whose real carriers often hop as small polarons."}}, "run_times": {"this_property": ["r²SCAN+rVV10 single point with band energies, 6 runs (11 atoms, 294 k-points, spin-polarised): from 16 s (bands at 264 k-points) to 50 s (bands at 320 k-points) on 16 vCPUs, summing to 2.9 min.", "BoltzTraP2, band interpolation and Boltzmann transport (11 atoms, 10 bands, 578 irreducible k-points): 9 s on 4 vCPUs (AMD EPYC).", "Together these used 47 vCPU-minutes."]}}